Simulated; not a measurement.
{"material": "amorphous Zr₄₀Y₂₇Hf₂₄Ti₉ oxide", "family": "amorphous high-κ oxides", "design": {"base": "Zr", "second": "Hf", "second_percent": 24, "third": "Ti", "third_percent": 9, "fourth": "Y", "fourth_percent": 27, "nitrogen": 0}, "nominal_atomic_percent": {"Hf": 8.38, "O": 65.1, "Ti": 3.14, "Y": 9.42, "Zr": 13.96}, "method": "One cell of this glass, which learned potentials quenched from the melt and DFT then relaxed. One cell's values scatter about the glass's. Springs kept the hot anions from pairing. So fast a quench leaves more disorder than a real glass has, and the composition may really crystallise or unmix. VASP then calculated the cells in r²SCAN+rVV10 at one k-point, without spin. A cell counts as relaxed if no force is over 0.15 eV/Å. A learned potential proposes how the ions follow a strain or a field, and directions in which it slides are pinned. That can leave one cell's modulus a fifth too high. The moduli are Voigt's averages, an upper bound. Neighbours are counted within 1.32 times the cation's usual distance to its three nearest anions, and their means are over the cations. The mean bond length averages each kind of bond's median. The formation energy is from the elements' crystals and molecules, whose runs had their own cutoff and k-meshes, with no correction. The electrons' responses are plain r²SCAN's. The spectrum is of independent electrons on a finer mesh, with the empty bands raised by HSE06's shift. Tauc's line is fitted where α is 30,000 to 200,000 per cm, and no gap is given where it ends well below the cells' lowest transitions. The index is at 633 nm, from ε∞ in a finite field, with that spectrum's dispersion.", "check_against_measurements": {"summary": "Against measurements on dense films and bulk glasses of oxides and oxynitrides, this method's mean error, and its root-mean-square error in a change, were: density 1% low and 5% (45 cases); Young's modulus 18% low and 21% (29 cases); index 1% high and 3% (34 cases); dielectric constant κ 3% low and 37% (76 cases); Tauc gap 13% low and 23% (31 cases, and 1 with no value). Over amorphous materials of all sorts, they were 1% high and 2% for 50 bond lengths, and 1% high and 13% for 53 coordination numbers. No formation energy or thermal conductivity was compared.", "properties": {"density": {"bar": "met", "least_change_taken_as_resolved": "12%"}, "Young's modulus": {"bar": "missed, with an error in a change of 21% (23% among films), against a bar of 11% and 64% for predicting no change", "least_change_taken_as_resolved": "26%"}, "refractive index": {"bar": "missed, with an error in a change of 4.1% among films, against a bar of 3.5% and 19% for predicting no change", "least_change_taken_as_resolved": "7%"}, "dielectric constant κ": {"bar": "missed, with an error in a change of 37% (45% among films), against a bar of 15% and 90% for predicting no change", "least_change_taken_as_resolved": "57%"}, "Tauc gap": {"bar": "missed, with an error in a change of 23%, against a bar of 9% and 39% for predicting no change", "least_change_taken_as_resolved": "26%"}, "mean bond length": {"bar": "missed, with an error in a change of 2.7% among films, against a bar of 2% and 22% for predicting no change", "least_change_taken_as_resolved": "4%"}, "mean coordination number": {"bar": "missed, with an error in a change of 13% (15% among films), against a bar of 10% and 69% for predicting no change", "least_change_taken_as_resolved": "17%"}}}, "known_limit": "In the comparison with measurements, five of nine films with much La or Zr had a calculated κ of 1.6 to 1.8 times the measured one, though two of LaLuO₃ had a third too little. So a rise in κ that comes from adding either may not be real.", "atoms_in_the_cell": {"Hf": 8, "O": 64, "Ti": 4, "Y": 8, "Zr": 14}, "density_g_per_cm3": 6.109, "youngs_modulus_gpa": 117.598, "mean_coordination": 6.294, "mean_bond_length_angstrom": 2.142, "formation_energy_ev_per_atom": -3.691, "static_dielectric_constant": 21.339, "refractive_index": 2.116, "tauc_gap_ev": 4.477, "bulk_modulus_gpa": 119.842, "shear_modulus_gpa": 43.996, "electronic_dielectric_constant": 4.329, "hse06_gap_between_levels_at_gamma_ev": 4.675, "failures": [], "structure_from_the_learned_potential": {"cubic_cell_side_angstrom": 10.81, "positions_angstrom": {"Hf": [[4.366, 7.588, 1.131], [8.161, 0.252, 4.854], [4.754, 6.627, 8.906], [5.549, 2.533, 5.229], [7.207, 10.321, 1.632], [7.142, 3.591, 8.174], [10.366, 3.247, 9.417], [1.3, 2.734, 3.192]], "O": [[6.18, 5.429, 8.221], [8.622, 2.237, 8.544], [1.908, 8.484, 8.534], [9.974, 3.428, 2.968], [9.816, 1.067, 5.56], [0.68, 9.897, 0.383], [5.921, 8.734, 1.606], [1.054, 6.209, 7.715], [7.733, 6.501, 4.262], [0.922, 0.225, 8.299], [10.294, 1.414, 10.428], [6.376, 3.407, 10.062], [10.631, 3.743, 7.51], [4.115, 9.643, 7.29], [9.169, 9.929, 8.158], [2.978, 6.561, 10.125], [2.678, 0.641, 1.239], [5.631, 6.279, 0.038], [3.652, 0.672, 9.302], [5.447, 0.501, 1.288], [5.106, 2.383, 3.181], [2.617, 4.104, 3.876], [6.084, 8.218, 5.624], [10.347, 7.792, 9.232], [2.582, 2.655, 6.822], [8.004, 4.471, 6.57], [8.665, 4.84, 9.136], [1.786, 2.672, 9.71], [2.037, 0.815, 3.885], [7.444, 2.225, 5.037], [5.508, 2.644, 7.35], [10.346, 5.509, 5.651], [0.324, 8.651, 3.038], [0.541, 5.02, 10.009], [0.754, 6.907, 0.775], [6.19, 10.17, 3.808], [8.331, 8.721, 2.596], [1.245, 3.788, 1.41], [0.702, 2.935, 5.068], [5.125, 6.797, 2.986], [4.445, 0.847, 5.291], [2.0, 6.854, 4.912], [6.497, 10.754, 9.12], [3.737, 4.441, 9.05], [0.734, 9.21, 6.323], [3.58, 9.18, 4.862], [3.083, 5.93, 1.746], [2.896, 8.722, 2.14], [8.36, 0.711, 2.871], [8.515, 7.153, 6.926], [0.197, 1.129, 2.22], [6.773, 10.675, 6.404], [7.669, 1.395, 0.526], [5.262, 4.484, 5.058], [8.441, 9.791, 0.129], [3.886, 6.701, 7.076], [4.328, 8.699, 10.166], [4.033, 3.45, 0.912], [8.78, 6.319, 0.879], [9.246, 3.708, 0.416], [6.059, 8.193, 8.364], [0.005, 6.051, 3.087], [6.711, 4.13, 1.764], [8.648, 9.198, 5.345]], "Ti": [[4.871, 9.924, 8.996], [1.197, 6.949, 9.462], [0.263, 9.345, 8.07], [5.071, 9.94, 5.689]], "Y": [[4.546, 4.658, 2.947], [9.811, 8.316, 0.889], [1.701, 4.716, 5.959], [9.689, 7.397, 4.586], [6.441, 6.03, 6.063], [9.39, 3.384, 5.245], [4.196, 0.324, 3.056], [1.146, 0.976, 6.032]], "Zr": [[6.63, 8.02, 3.541], [3.682, 2.586, 8.374], [9.787, 5.743, 7.605], [1.752, 7.06, 2.888], [9.373, 2.004, 1.583], [1.712, 0.685, 10.276], [7.589, 8.944, 7.216], [2.663, 8.138, 6.4], [8.402, 0.464, 9.52], [7.331, 5.137, 0.125], [5.797, 2.465, 0.997], [1.321, 10.249, 2.278], [2.622, 4.553, 0.011], [10.457, 5.149, 1.33]]}}, "structure_relaxed_by_dft": {"cubic_cell_side_angstrom": 10.798, "positions_angstrom": {"Hf": [[4.369, 7.582, 1.144], [8.131, 0.262, 4.855], [4.741, 6.608, 8.902], [5.503, 2.522, 5.221], [7.211, 10.306, 1.631], [7.135, 3.564, 8.15], [10.362, 3.242, 9.396], [1.302, 2.723, 3.172]], "O": [[6.181, 5.411, 8.23], [8.624, 2.229, 8.528], [1.909, 8.481, 8.514], [9.969, 3.436, 2.943], [9.799, 1.074, 5.544], [0.711, 9.887, 0.404], [5.893, 8.748, 1.641], [1.026, 6.232, 7.69], [7.721, 6.493, 4.274], [0.934, 0.251, 8.294], [10.294, 1.407, 10.418], [6.37, 3.38, 10.038], [10.64, 3.717, 7.484], [4.094, 9.638, 7.295], [9.167, 9.907, 8.144], [2.966, 6.565, 10.097], [2.681, 0.673, 1.268], [5.622, 6.276, 0.041], [3.66, 0.673, 9.312], [5.449, 0.497, 1.275], [5.097, 2.372, 3.171], [2.601, 4.115, 3.849], [6.08, 8.217, 5.633], [10.365, 7.851, 9.307], [2.607, 2.66, 6.795], [8.005, 4.47, 6.565], [8.653, 4.815, 9.11], [1.784, 2.684, 9.692], [2.036, 0.807, 3.883], [7.405, 2.226, 5.033], [5.493, 2.631, 7.34], [10.328, 5.481, 5.618], [0.306, 8.636, 3.03], [0.518, 5.027, 9.976], [0.779, 6.873, 0.79], [6.213, 10.178, 3.815], [8.321, 8.701, 2.588], [1.235, 3.78, 1.387], [0.699, 2.928, 5.042], [5.125, 6.789, 2.996], [4.416, 0.828, 5.278], [1.972, 6.852, 4.907], [6.514, 10.716, 9.103], [3.739, 4.446, 9.042], [0.747, 9.236, 6.311], [3.59, 9.144, 4.856], [3.097, 5.926, 1.734], [2.89, 8.712, 2.16], [8.353, 0.715, 2.871], [8.506, 7.147, 6.947], [0.204, 1.132, 2.203], [6.75, 10.669, 6.407], [7.664, 1.383, 0.513], [5.228, 4.476, 5.07], [8.457, 9.778, 0.137], [3.894, 6.689, 7.059], [4.318, 8.691, 10.172], [4.037, 3.467, 0.902], [8.775, 6.311, 0.842], [9.229, 3.693, 0.394], [6.032, 8.179, 8.356], [10.782, 6.051, 3.08], [6.732, 4.124, 1.752], [8.62, 9.189, 5.335]], "Ti": [[4.868, 9.911, 9.0], [1.182, 6.947, 9.461], [0.285, 9.361, 8.069], [5.053, 9.928, 5.698]], "Y": [[4.556, 4.656, 2.948], [9.818, 8.297, 0.889], [1.698, 4.706, 5.943], [9.681, 7.394, 4.583], [6.413, 6.022, 6.065], [9.367, 3.378, 5.205], [4.198, 0.281, 3.042], [1.144, 0.991, 6.032]], "Zr": [[6.627, 8.025, 3.556], [3.68, 2.583, 8.376], [9.766, 5.703, 7.567], [1.746, 7.035, 2.878], [9.357, 2.001, 1.575], [1.709, 0.695, 10.299], [7.576, 8.936, 7.212], [2.648, 8.12, 6.393], [8.419, 0.458, 9.514], [7.327, 5.127, 0.092], [5.789, 2.462, 0.997], [1.319, 10.234, 2.319], [2.615, 4.562, 0.012], [10.425, 5.13, 1.335]]}}, "run_times": ["melt and quench on the learned potential PET-MAD-S 1.6 (with VASP's single points, to correct its pressure), 6 runs (98 to 103 atoms): 7,213 to 12,728 s each on 4 vCPUs (AMD EPYC).", "r²SCAN+rVV10 relaxation in VASP, 6 runs (98 to 103 atoms): 313 to 625 s each on 16 vCPUs (AMD EPYC, Intel Xeon).", "r²SCAN response to a field in VASP, 4 runs (98 to 103 atoms): 1,391 to 2,519 s each on 16 vCPUs (AMD EPYC, Intel Xeon).", "r²SCAN+rVV10 force constants in VASP, 4 runs (98 to 103 atoms): 717 to 811 s each on 16 vCPUs (AMD EPYC).", "r²SCAN+rVV10 elastic constants in VASP, 6 runs (98 to 103 atoms): 1,125 to 1,564 s each on 16 vCPUs (AMD EPYC, Intel Xeon).", "HSE06 levels in VASP, 4 runs (98 to 103 atoms): 343 to 420 s each on 16 vCPUs (AMD EPYC).", "r²SCAN optical spectrum in VASP, 4 runs (98 to 103 atoms): 848 to 1,041 s each on 16 vCPUs (AMD EPYC, Intel Xeon)."]}